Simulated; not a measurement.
{"formula": "LaSbS2Br2", "space_group": "P2_1/c", "property": "doping limits", "method": {"name": "r²SCAN+rVV10 supercells of the charged native defects, at one k-point, corrected for their size, and set against HSE06's band edges", "program": "VASP 6.6.1, with our DFT code for the band edges and the permittivity, and pydefect 0.10.1 for the correction", "known_error": "Where two crystals' limits differed by 0.75 eV or more, the one with the lower value had reached the higher measured carrier density in 26 of 26 p-type pairs, mostly against three oxides, and 36 of 47 n-type ones, and in wide gaps the limits can be too hopeful by 0.7 eV or more."}, "notes": ["A limit is the Fermi level at which the first of these native defects costs nothing, and says nothing of whether a dopant dissolves or is shallow. The growth may be as rich in Br as the element is at 0 K, and isn't limited by the hot gas.", "The remaining notes are on the crystal's structure and ground state.", "The gap in r²SCAN+rVV10 is typically 20 to 30% too narrow, by our tests."], "values": {"host_band_gap_eV": 2.99, "p_type_limit_above_valence_band_eV": 0.5, "n_type_limit_below_conduction_band_eV": 0.7, "growth_for_these_limits": "the best for each doping", "are_only_lower_bounds": true}, "structure": {"cell": {"a": 8.796, "b": 9.226, "c": 17.235, "beta": 104.43}, "sites": [["La", "4e", 0.1125, 0.1307, 0.2354], ["La", "4e", 0.3775, 0.6239, 0.256], ["Sb", "4e", 0.2277, 0.6584, 0.9462], ["Sb", "4e", 0.2328, 0.0464, 0.9569], ["S", "4e", 0.0287, 0.6498, 0.4492], ["S", "4e", 0.1613, 0.6699, 0.8017], ["S", "4e", 0.1644, 0.0703, 0.8121], ["S", "4e", 0.4262, 0.6481, 0.4483], ["Br", "4e", 0.0532, 0.617, 0.1261], ["Br", "4e", 0.3375, 0.5668, 0.6573], ["Br", "4e", 0.3419, 0.1801, 0.6647], ["Br", "4e", 0.4223, 0.1208, 0.3685]], "relaxed_in": "r²SCAN+rVV10", "starting_structure": "a measured one from the Crystallography Open Database"}, "ground_state": {"method": "r²SCAN+rVV10", "program": "our DFT code", "energy_above_hull_meV_per_atom": 0, "magnetic_order": "none"}, "notes_on_the_results": {"notes": ["The limits are from vacancies of La, Sb, S and Br; interstitial La, Sb, S and Br; the antisites Br on S, Br on La, Br on Sb, S on La, S on Sb, La on Br, La on S, Sb on Br, Sb on La, S on Br and Sb on S. Of the sites of S and Br, only three each were calculated. Net charges are in brackets, with any spin. With its electrons paired, each is taken at its usual charges, or, if it has none, at growing charges of both signs, up to one that is too great for it, and beyond 4 only as far as its ions' full charges lead. Unpaired electrons are tried where one of those states has a level for them. A listed state needn't be the defect's stable one anywhere in the gap, and at a high charge may include carriers that the host traps beside it. The supercell has 96 atoms, and its images lie 12.7 Å apart. There, at one mean-value k-point, away from Γ, VASP relaxed 217 defect structures with PBEsol, and then, with r²SCAN+rVV10, each defect's best at each charge that it held. A relaxation stops, often at its first step in the second functional, once it is predicted to gain under 4 meV more in the first or 8 meV in the second, and that gain is counted. One that runs out of steps may have up to 50 meV left. The size correction (after Kumagai and Oba) uses a static permittivity of 9.7 to 13.4 by axis.", "Aligned by the mean electrostatic potential, HSE06's valence-band top lies 0.31 eV below r²SCAN+rVV10's, and its conduction-band bottom 0.23 eV above r²SCAN+rVV10's, whose gap is 2.46 eV with the supercell's settings. These values leave out spin–orbit coupling, which narrows the ground state's gap by 0.07 eV. The chemical potentials are bounded by the crystal's competing phases, calculated in our DFT code with r²SCAN+rVV10 at 0 K. Any lower form of its own formula is ignored.", "p-type limit: 0.50 eV, counted from the valence-band top into the gap. With the Fermi level there, Br on S (+) costs nothing. This is in the growth that favours p-type doping most, with chemical potentials, counted from the elements at 0 K, of −6.61 eV for La, −0.80 eV for Sb, 0.00 eV for S and −0.88 eV for Br, in equilibrium with elemental S, solid Sb₂S₃ from the Materials Project and solid La₂SbS₅Br from the Materials Project.", "In that growth, with the Fermi level at the valence-band top, the formation energies, in the order in which the donors would pin it, are −0.50 eV for Br on S (+), −0.52 eV for the S vacancy (2+), −0.76 eV for interstitial La (3+), −0.56 eV for interstitial Sb (3+), −0.39 eV for Sb on Br (4+), −0.47 eV for interstitial Sb (5+), −0.32 eV for La on Br (4+), −0.07 eV for the Br vacancy (+), −0.30 eV for La on S (5+), −0.10 eV for Sb on La (2+), 0.00 eV for S on Sb (+), 0.21 eV for La on S (4+, spin 1/2), 0.24 eV for interstitial Sb (2+, spin 1/2), 0.60 eV for Sb on Br (3+, spin 1/2), 0.80 eV for S on La (3+), 0.86 eV for La on S (3+), 0.75 eV for Sb on Br (2+), 1.18 eV for La on Br (3+, spin 1/2), 0.91 eV for interstitial La (2+, spin 1/2), 1.49 eV for Br on Sb (3+, spin 1/2), 2.26 eV for Br on Sb (4+), 0.60 eV for Sb on La (+, spin 1/2), 1.24 eV for S on La (2+, spin 1/2), 0.62 eV for the S vacancy (+, spin 1/2), 1.57 eV for Br on Sb (2+), 0.79 eV for interstitial Br (+), 2.22 eV for La on Br (2+), 2.44 eV for Br on La (2+), 2.62 eV for La on S (2+, spin 1/2), 1.66 eV for S on La (+), 1.97 eV for Sb on Br (+, spin 1/2), 2.92 eV for Br on Sb (+, spin 1/2) and 4.24 eV for La on S (+). Where a defect costs more at a greater charge, by these energies it never takes that charge with the Fermi level in the gap. For Br on La (4+) and a lower form of Br on Sb (4+) there is only a rough estimate from PBEsol, by which each would pin the Fermi level later. Br on S (+) has 1 Sb at 2.80 Å, 3 La at 3.10 to 3.21 Å and 1 S at 3.24 Å, where S had 1 Sb at 2.43 Å, 3 La at 2.93 to 3.04 Å and 1 S at 3.18 Å.", "n-type limit: 0.70 eV, counted from the conduction-band bottom into the gap. With the Fermi level there, the La vacancy (3−) and S on Br (−) cost nothing. This is in the growth that favours n-type doping most, with chemical potentials, counted from the elements at 0 K, of −5.87 eV for La, 0.00 eV for Sb, −0.54 eV for S and −1.11 eV for Br, in equilibrium with elemental Sb and solid LaBr₃ from the Materials Project.", "In that growth, with the Fermi level at the conduction-band bottom, the formation energies, in the order in which the acceptors would pin it, are −2.10 eV for the La vacancy (3−), −0.70 eV for S on Br (−), −1.87 eV for the Sb vacancy (3−), −1.71 eV for Br on Sb (4−), −1.28 eV for Br on La (4−), −0.58 eV for Sb on Br (2−), −0.51 eV for the Sb vacancy (2−, spin 1/2), −0.40 eV for interstitial S (2−), −0.52 eV for Br on Sb (3−, spin 1/2), −0.30 eV for the La vacancy (2−, spin 1/2), −0.56 eV for S on La (5−), −0.30 eV for S on La (3−), −0.09 eV for Br on La (3−, spin 1/2), −0.03 eV for the S vacancy (2−), −0.05 eV for S on La (4−, spin 1/2), 0.01 eV for interstitial Br (−), 0.10 eV for Sb on S (−), 0.40 eV for Br on Sb (2−), 0.56 eV for Br on La (2−), 0.69 eV for S on La (2−, spin 1/2), 0.40 eV for the S vacancy (−, spin 1/2), 0.89 eV for Sb on Br (−, spin 1/2), 1.02 eV for S on La (−), 1.03 eV for interstitial S (−, spin 1/2), 1.26 eV for the Br vacancy (−), 3.68 eV for La on Br (2−), 2.21 eV for Br on Sb (−, spin 1/2), 2.48 eV for Br on La (−, spin 1/2) and 4.36 eV for La on S (−). Where a defect costs more at a greater charge, by these energies it never takes that charge with the Fermi level in the gap. For La on Br (4−) and La on S (3−) there is only a rough estimate from PBEsol, by which each would pin the Fermi level later. Around the La vacancy (3−), its 3 nearest S (at first 2.93 to 3.24 Å away) move by up to 0.2 Å outwards and 0.2 Å inwards, and its 6 nearest Br (at first 3.09 to 3.30 Å away) move by up to 0.6 Å outwards and 0.1 Å inwards.", "HSE06 often falls short in a gap this wide. DD-RSH-CAM, a hybrid whose exact exchange follows the crystal's screening in r²SCAN, puts the band edges 3.5 eV apart, by our DFT code and without spin–orbit coupling. With its edges in place of HSE06's, the same defects would give a p-type limit of 0.71 eV and an n-type limit of 0.99 eV. In our tests on four oxides and nitrides, published n-type limits lay within about 0.2 eV of DD-RSH-CAM's, and three p-type ones between the two hybrids'.", "Interstitial Sb (4+) and Br on La (+) are left out, since each doesn't hold that charge here, and takes electrons from the valence band or from distant atoms. Sb on Br (4−) and Sb on Br (3−) are left out, since each doesn't hold that charge here, and gives electrons to the conduction band or to distant atoms. La on Br (−) is left out, since it gave no energy, so a limit may in truth lie deeper in the gap. Whether a defect holds a charge was tested only in PBEsol or r²SCAN, so a state that is left out might be held with the Fermi level between r²SCAN's band edge and HSE06's. One of the runs for each of Br on Sb (4+), S on La (+), La on Br (4+), La on S (+), La on S (5+), Br on La (4−), S on La (5−), La on Br (2−), La on Br (4−), La on S (−) and La on S (3−) gave no usable energy, so a cheaper form may have been missed. A hole or an electron in a wide orbital that is made of a band's own states is taken to move with that band's edge from r²SCAN to HSE06. The formation energies above include that change, which is 0.61 eV for Br on Sb (4+)."]}, "run_times": {"this_property": ["Our DFT code, r²SCAN single point, 2 runs (48 atoms): 24 s (36 k-points) and 37 s (12 k-points) on 16 vCPUs.", "Our DFT code, r²SCAN single point with band energies, 2 runs (48 atoms, 12 k-points): 36 s (bands at 38 k-points) and 37 s (bands at 37 k-points) on 16 vCPUs (AMD EPYC).", "Our DFT code, HSE06 single point with band energies (48 atoms, 4 k-points, bands at 3 k-points): 15 min on 32 vCPUs (Intel Xeon).", "Our DFT code, r²SCAN single point with band energies (48 atoms, 16 k-points, bands at 4 k-points): 39 s on 16 vCPUs (Intel Xeon).", "Our DFT code, r²SCAN DFPT Γ-point phonons, permittivity and Born charges with their ground state (48 atoms, 12 k-points, further k-points of its own for the field's response): 15 min on 16 vCPUs (Intel Xeon).", "pydefect, finite-size charge corrections, 265 runs: 2 to 4 s each on 4 vCPUs, summing to 11 min.", "Our DFT code, r²SCAN DFPT permittivity and Born charges with their ground state (48 atoms, 12 k-points, further k-points of its own for the field's response): 2.5 min on 16 vCPUs (AMD EPYC).", "Our DFT code, RPA@r²SCAN dielectric matrix at one q-point with its ground state (48 atoms, 1 k-point, 5,650 empty bands, 100 eV screening cutoff): 18 min on 16 vCPUs (AMD EPYC).", "Our DFT code, DD-RSH-CAM single point (48 atoms, 4 k-points): 3.5 min on 32 vCPUs (AMD EPYC).", "Our DFT code, DD-RSH-CAM's screened stand-in single point with band energies (48 atoms, 4 k-points, bands at 3 k-points): 17 min on 32 vCPUs (Intel Xeon).", "Its runs, timed or not, include those on the perfect crystal, and any on an element, but not those behind its hull of competing phases."]}}